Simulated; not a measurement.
{"formula": "Sr8Mg", "space_group": "I4/mmm", "property": "relaxed structure and formation energy", "method": {"name": "r²SCAN", "program": "dft", "known_error": "On alloys and other crystals with few anions or none in our tests, it missed measured formation enthalpies by 0.05 eV per atom and volumes by 1.5% on average. Its competing phases and elements may have used any of our builds. Put on one zero, their energies agreed within 0.13 meV per atom in nine of ten, but about one magnetic run in fifty ended in another state."}, "notes": ["A learned potential took the relaxation's first steps, and DFT finished it. No distortion of lower symmetry was looked for, except any that an order of spins or orbitals brings, so the crystal may be unstable against one.", "The hull is built from a list of measured and predicted phases of these elements, in the same method. Most of those were relaxed by a learned potential and then loosely by DFT, which in a few left the potential's cell as it was.", "The states at the Fermi level are averaged over about 0.1 eV.", "A label such as Sr1 counts that element's sites, in the structure's order.", "The formation energy is relative to fcc Sr (ferromagnetic in r²SCAN, unlike the real metal; the moments lower that metal by about 8 meV per Sr atom) and hcp Mg.", "Our list of phases has no other structure of this formula, so none was compared."], "caution": "Some of these results are doubtful; see the notes after them.", "values": {"formation_energy_eV_per_atom": 0.018, "energy_above_hull_meV_per_atom": 37, "cohesive_energy_eV_per_atom": 1.77, "band_gap_eV": 0.0, "states_at_fermi_level_per_eV_per_atom": 0.78, "unenhanced_sommerfeld_coefficient_mJ_per_K2_per_mol_of_atoms": 1.84, "density_g_per_cm3": 2.59, "volume_Å3_per_atom": 51.77, "magnetic_order": "antiferromagnetic", "kind_of_order_is_decided_in_this_method": true, "net_moment_μB_per_formula_unit": 0.0, "dimensions_of_bonding": 3, "is_polar": false, "nearest_neighbours_Å": {"Sr–Mg": 3.84, "Sr–Sr": 4.04}, "neighbours": {"Sr1": "2 Mg at 3.84 Å and 10 Sr at 4.09 to 4.58 Å", "Sr2": "11 Sr at 4.04 to 4.70 Å", "Mg": "8 Sr at 3.84 Å [cube]"}, "lowest_mixture_of_other_formulas": [{"formula": "Sr", "share_of_atoms": 0.833}, {"formula": "SrMg2", "space_group": "P6_3/mmc", "share_of_atoms": 0.167, "formation_energy_eV_per_atom": -0.111, "structure_is_from": "the Materials Project"}], "energy_above_that_mixture_meV_per_atom": 37}, "structure": {"cell": {"a": 14.264, "c": 4.58}, "sites": [["Sr", "8h", 0.3475, 0.3475, 0], ["Sr", "8i", 0.3352, 0, 0], ["Mg", "2a", 0, 0, 0]], "relaxed_in": "r²SCAN", "before_relaxation": {"source": "a calculated one from the Alexandria database", "space_group": "I4/mmm", "cell": {"a": 13.893, "c": 4.676}, "sites": [["Sr", "8h", 0.3461, 0.3461, 0], ["Sr", "8i", 0.3342, 0, 0], ["Mg", "2a", 0, 0, 0]]}}, "notes_on_the_results": {"notes": ["The relaxed crystal is itself among the listed phases, one from Alexandria.", "Only some starts reach its moments, and DFT often gives such a metal moments that the real one lacks, so this one's may not be real."]}, "run_times": {"relaxation_and_ground_state": ["The learned potential PET-MAD, first guess at the structure, which DFT may not use (9 atoms): 10 s on 4 vCPUs (AMD EPYC).", "r²SCAN single point, 6 runs (9 atoms): from 9 s (81 k-points, light settings) to 32 s (81 k-points, spin-polarised, light settings) on 4 vCPUs (AMD EPYC), summing to 1.8 min.", "r²SCAN single point, 5 runs (spin-polarised, light settings): from 18 s (9 atoms, 81 k-points) to 75 s (18 atoms, 48 k-points) on 16 vCPUs (AMD EPYC), summing to 3.5 min.", "r²SCAN relaxation, 4 runs (9 atoms): from 15 s (192 k-points, 6 steps) to 38 s (81 k-points, spin-polarised, 6 steps) on 16 vCPUs (AMD EPYC), summing to 1.9 min.", "r²SCAN single point (9 atoms, 81 k-points, spin-polarised, light settings): 2.8 min on 4 vCPUs (AMD EPYC).", "r²SCAN relaxation (9 atoms, 192 k-points, spin-polarised, 4 steps): 40 s on 16 vCPUs (AMD EPYC).", "r²SCAN single point with band energies (9 atoms, 192 k-points, bands at 127 k-points, spin-polarised): 43 s on 16 vCPUs (AMD EPYC).", "Together these used 2.1 vCPU-hours."]}}